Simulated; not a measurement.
{"formula": "Sc6Ru2Bi", "space_group": "Immm", "property": "Bader charges", "method": {"name": "r²SCAN, with Bader's analysis of the density", "program": "our DFT code", "known_error": "In our tests on over 100 crystals, our DFT code's and VASP's mean charges of an element differed by 0.01 e in the median, and by about 0.3 e at most, in perchlorates, where our DFT code's match a calculation with all the electrons."}, "notes": ["Sites are numbered by element in the order of the structure's list, and are given only where an element's atoms differ by 0.05 e or more.", "A Bader charge is not an oxidation state: in a salt it's usually smaller, and in an alloy it also counts how the atoms share the space.", "Our own script averages the atoms' charges, and gives any maximum of the density on a bond between two like atoms of a non-metal or metalloid to those atoms.", "Electrons between the atoms, as in an electride, count as an atom's unless the density has a maximum there.", "The values leave out spin–orbit coupling."], "structure": {"cell": {"a": 8.896, "b": 9.05, "c": 9.757}, "sites": [["Sc", "8l", 0, 0.2826, 0.2379], ["Sc", "8m", 0.188, 0, 0.1704], ["Sc", "8n", 0.2887, 0.3155, 0], ["Ru", "4g", 0, 0.1664, 0], ["Ru", "4i", 0, 0, 0.3677], ["Bi", "2b", 0, 0.5, 0.5], ["Bi", "2d", 0.5, 0, 0.5]], "relaxed_in": "r²SCAN", "starting_structure": "a calculated one from the Alexandria database"}, "values": {"mean_charges_e": {"Sc": 1.23, "Ru": -2.73, "Bi": -1.93}, "charges_of_unlike_sites_e": {"Sc1": 1.1, "Sc2": 1.28, "Sc3": 1.32, "Ru1": -2.63, "Ru2": -2.84, "Bi1": -2.16, "Bi2": -1.71}, "mean_basin_volumes_Å3": {"Sc": 14.8, "Ru": 32.9, "Bi": 41.8}}, "ground_state": {"method": "r²SCAN", "program": "our DFT code", "energy_above_hull_meV_per_atom": 79, "magnetic_order": "none"}, "run_times": {"this_property": ["Our DFT code, r²SCAN single point with Bader charges (18 atoms, 6×6×6 k-mesh): 31 s on 16 vCPUs (Intel Xeon)."]}}